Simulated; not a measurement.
{"subject": "A step of wet etching: the Si–Ge bond of SiH₂(GeH₃)–GeH₃, attacked in water by H₂SO₅, as an oxidant, with 3 further water molecules", "context": "The cluster is a free molecule that stands for one site of SiGe, with no lattice to hold it. The etchant is met in sulfuric acid with H₂O₂. Clusters and etchants are crossed systematically, so this needn't be a workable etch, and one step's rate isn't a film's etch rate.", "cluster_smiles": "[GeH3][SiH2:1][GeH3:2]", "etchant_smiles": "[OH:3][O:4]S(O)(=O)=O", "numbered_atoms": "1 is the centre, 2 leaves it, and 3 or an atom like it attacks, and parts from 4. Protons on N, O, S and halogens are free to move, so the names are of the starting forms.", "total_charge": 0, "method": {"search": "A learned potential (OrbMol-v2), with a correction for the solvent that we fitted to DFT, searched at random for the complexes, intermediates and saddles, with protons passing directly or by way of the other molecules. It kept only paths on which the named etchant breaks the named bond, though a water may bind the centre too, and which leave the cluster's other bonds whole. So an attack by another of the molecules, on another bond or on a capping group may be faster. Most of that search ran on a quicker network that we taught to copy the potential, which then refined the lowest. A further search sought only a 1,2-shift, in which the oxidant's O binds one end of the bond, and the other end moves on to it as the oxidant splits. All structures are closed shells, so no path by way of radicals, or of the solid's own electrons and holes, was searched.", "structures_and_vibrations": "B3LYP-D4 in PySCF, in a C-PCM continuum of water with SMD's radii (but at least 2 Å for metals), then converged the lowest candidates, followed each saddle downhill to both its ends by relaxations in short steps, and gave the vibrations, by differences of its forces. Its basis is def2-SVP on H to F, and def2-TZVP on heavier atoms without the main groups' f functions, with diffuse functions on N, chalcogens and halogens. Every structure, vibration and energy here is from DFT or beyond. ", "energies": "Final energies are single points by PySCF, in the def2-TZVPD basis with density fitting, in SMD's continuum of water at 25 °C, with SMD18's radii for Br and I and at least 2 Å for each metal. Elements past Kr have def2's scalar-relativistic core potentials, and there is no other relativity, no spin–orbit coupling and no counterpoise correction. The second continuum is C-PCM, with 1.2 times the van der Waals radii (1.32 Å for H, and at least 2.4 Å for metals) and no surface tensions. The values in a vacuum are on the same structures. There most ions with two or more negative charges don't bind their last electrons, which only the basis holds in. CCSD(T) is a composite estimate of its basis limit in a vacuum, with ωB97M-V's solvation energy added: Hartree–Fock in quadruple zeta, MP2's correlation extrapolated from triple and quadruple zeta (both by PySCF), and Psi4's DLPNO-CCSD(T) less its local MP2 in triple zeta, with its normal cut-offs, but for a tight one on pairs and looser ones on triples. The bases are jun-cc-pV(n+d)Z for H, B to F and Al to Cl, cc-pwCVnZ for the d block, and aug-cc-pwCVnZ less its highest diffuse shell for the heavier p block, with core potentials from Cu on. The d block's outer cores and the heavier p block's d shells are correlated, and other cores are frozen. On 14 small reactions of ours, the local approximation was 0.014 eV (0.6% of their mean size) from canonical CCSD(T) on average, and at most 0.04 eV (3%), and bound every complex a little too weakly.", "charges_and_bond_orders": "Charges, Wiberg's bond orders (both in intrinsic atomic orbitals) and frontier levels are ωB97M-V's in SMD. Atoms are numbered by their lines in that point's own structure, and angles are in degrees.", "free_energies": "A free energy adds to each method's energy the zero-point and thermal terms of a rigid rotor and harmonic oscillator, with Grimme's free-rotor entropy for soft modes, at 1 mol/L. Each state is the lowest arrangement that was found for it, with no symmetry number or entropy of conformers, so values are for one bond. Changes of conformer and of hydrogen bonds, the moves of protons away from an intermediate's centre or within the reactants' and products' complexes, and a metal's uptake of water are all taken to be fast.", "barriers_and_rates": "The barrier is the largest rise in free energy along the path, from the separate reactants, their complex, or any intermediate that is reached before that rise's top. B3LYP-D4, with estimated thermal terms, judges which minima off the path are so reached. But where such a minimum seemed deep enough to raise the barrier, and its way in lay within about 30 kJ/mol of that top, ωB97M-V at 25 °C settles it for all methods. Every method's barrier is along the path that is lowest by ωB97M-V, which needn't be its own lowest. Rates are Eyring's, with no tunnelling or recrossing. The continuum is that of pure water at 25 °C at every temperature, which is a rough stand-in for a hot or concentrated bath, and its own entropy is counted in the energy. Bringing molecules together costs a gas's entropy here, so a barrier from the separate reactants probably grows too fast with temperature, by roughly 15 kJ/mol in 100 K, and these rates give no reliable activation energy."}, "known_errors": "These calculations missed their check against measurements, in every method. On 31 measured rates of molecules in water, ωB97M-V's barriers are 13 kJ/mol (17%) off on average, which is over a hundredfold in rate. It orders 49 of 53 clearly different pairs of molecules' rates rightly, but its differences are about as far off as the measured ones are large. Against 19 etch rates of Si, Ge and their compounds, each taken as one site's barrier, it's 27 kJ/mol (30%) off, and orders only 16 of 21 clear pairs rightly, so it doesn't predict selectivities. Its 22 activation energies are 30 kJ/mol (51%) too low on average. No molecule tested an oxidation, fluoride's attack on Si, or any bond of Si or Ge but Si–O, and nothing tested HfO₂, ZrO₂, a low-k film or any III–V compound but AlN. For bonds of Ge, ωB97M-V rightly makes SiGe slower than Si in TMAH, but with a barrier 40 kJ/mol (46%) too high. That of Ge in H₂O₂ is 57 (83%) too high, which wrongly makes it slower than Si there, though it really etches far faster. In our oxidations by peroxides, ωB97M-V is on average 14 kJ/mol (about 12% of the barrier) above CCSD(T) at 100 highest saddles whose O–O is over 1.7 Å, by up to 49, but on average level with it at 292 shorter ones. So a barrier with a long O–O is probably too high, and its choice between two mechanisms with unlike O–O lengths is unreliable. The products' complex is the lowest oxidised form that was found, which may lie further steps beyond the last saddle. In our own tests, three new searches in place of the one, with an earlier and less thorough way of following them up, moved 102 barriers by 4 kJ/mol (6%) on average, 13 of them by over 10, and by at most 26. Converging and vibrating the structures again in a triple-zeta basis on every atom moved 21 smaller cases' barriers by 1.2 kJ/mol (1.4%) on average, and by at most 4. The forces leave out the grid's response. Adding it, on a finer grid, moved 34 structures' free energies by 0.3 kJ/mol on average (0.4% of a typical barrier), and by at most 3.", "separate_reactants": {"about": "The zero of every level is the cluster alone at 1 mol/L, and the etchant together with its waters at 1 mol/L, each in the continuum. That leaves out the coming together of HSO₅⁻ and H₃O⁺ from a dilute bath, whose free energy is +20 kJ/mol by ωB97M-V at 1 mol/L, from three waters round each.", "cluster": {"centre": "Si2", "centre's_charge": 0.28, "centre's_neighbours": [{"atoms": "Si2–Ge3", "group": "GeH₃, which leaves", "length_ang": 2.39, "bond_order": 1.0, "charge": 0.23}, {"atoms": "Si2–Ge1", "group": "GeH₃", "length_ang": 2.391, "bond_order": 1.0, "charge": 0.23, "angle_from_the_leaving_atom": 111}, {"atoms": "Si2–H7", "group": "H", "length_ang": 1.488, "bond_order": 0.96, "charge": -0.12, "angle_from_the_leaving_atom": 110}, {"atoms": "Si2–H8", "group": "H", "length_ang": 1.488, "bond_order": 0.96, "charge": -0.12, "angle_from_the_leaving_atom": 109}], "highest_filled_eV": -9.557, "lowest_empty_eV": 1.316}, "etchant_with_its_waters": {"molecules": "HSO₅⁻ + H₃O⁺ + 2 H₂O", "highest_filled_eV": -10.793}}, "mechanism": "oxidation in one step", "lowest_path_found": [{"point": "the reactants' complex", "molecules": "HSO₅⁻ + Ge₂SiH₈ + H₃O⁺ + 2 H₂O", "free_energy_at_25_C_kJ_per_mol": {"ωB97M-V": 31.3, "PBE0-D3(BJ)": 30.9, "r²SCAN-D4": 31.9, "LC-ωPBE-D3(BJ)": 30.5, "ωB97M-V in C-PCM": 39.6}, "energy_without_thermal_terms_by_ωB97M-V_kJ_per_mol": -20.1, "centre": "Si2", "centre's_charge": 0.28, "centre's_neighbours": [{"atoms": "Si2–Ge3", "group": "GeH₃, which leaves", "length_ang": 2.391, "bond_order": 1.0, "charge": 0.23}, {"atoms": "Si2–Ge1", "group": "GeH₃", "length_ang": 2.39, "bond_order": 1.0, "charge": 0.23, "angle_from_the_leaving_atom": 111}, {"atoms": "Si2–H16", "group": "H", "length_ang": 1.489, "bond_order": 0.96, "charge": -0.12, "angle_from_the_leaving_atom": 109}, {"atoms": "Si2–H17", "group": "H", "length_ang": 1.487, "bond_order": 0.96, "charge": -0.12, "angle_from_the_leaving_atom": 110}]}, {"point": "saddle 1", "what": "Between the two ends of its descents, Si2–O4 forms, Ge3–O4 forms, Si2–Ge3 breaks, O4–O5 breaks, H21 moves from O4 to O12 and H22 moves from O11 to O7.", "unstable_mode_per_cm": "573i", "that_mode_mostly_changes": ["O4–O5", "Si2–O4", "Ge3–O4"], "free_energy_at_25_C_kJ_per_mol": {"ωB97M-V": 136.8, "PBE0-D3(BJ)": 114.3, "r²SCAN-D4": 82.9, "LC-ωPBE-D3(BJ)": 154.2, "ωB97M-V in C-PCM": 149.3}, "energy_without_thermal_terms_by_ωB97M-V_kJ_per_mol": 89.7, "centre": "Si2", "centre's_charge": 0.46, "centre's_neighbours": [{"atoms": "Si2–Ge3", "group": "GeH₃, which leaves", "length_ang": 2.49, "bond_order": 0.79, "charge": 0.25}, {"atoms": "Si2–Ge1", "group": "GeH₃", "length_ang": 2.448, "bond_order": 0.87, "charge": 0.15, "angle_from_the_leaving_atom": 92}, {"atoms": "Si2–O4", "group": "OH(O)", "length_ang": 2.071, "bond_order": 0.28, "charge": -0.41, "hydrogen_bonds_accepted": 0, "angle_from_the_leaving_atom": 72}, {"atoms": "Si2–H16", "group": "H", "length_ang": 1.483, "bond_order": 0.94, "charge": -0.13, "angle_from_the_leaving_atom": 122}, {"atoms": "Si2–H17", "group": "H", "length_ang": 1.481, "bond_order": 0.94, "charge": -0.14, "angle_from_the_leaving_atom": 118}], "other_changing_bonds": [{"atoms": "Ge3–O4", "length_ang": 2.692, "bond_order": 0.13}, {"atoms": "O4–O5", "length_ang": 1.684, "bond_order": 0.72}, {"atoms": "O4–H21", "length_ang": 1.026, "bond_order": 0.65}, {"atoms": "O7–H22", "length_ang": 1.558, "bond_order": 0.17}, {"atoms": "O11–H22", "length_ang": 1.023, "bond_order": 0.65}, {"atoms": "O12–H21", "length_ang": 1.569, "bond_order": 0.17}]}, {"point": "the products' complex", "molecules": "GeH₃SO₄⁻ + GeSiH₆O + H₃O⁺ + 2 H₂O", "free_energy_at_25_C_kJ_per_mol": {"ωB97M-V": -419.9, "PBE0-D3(BJ)": -404.4, "r²SCAN-D4": -403.5, "LC-ωPBE-D3(BJ)": -420.2, "ωB97M-V in C-PCM": -417.2}, "energy_without_thermal_terms_by_ωB97M-V_kJ_per_mol": -475.2, "centre": "Si2", "centre's_charge": 0.89, "centre's_neighbours": [{"atoms": "Si2–Ge3", "group": "GeH₃(O), which leaves", "length_ang": 5.908, "bond_order": 0, "charge": 0.82}, {"atoms": "Si2–Ge1", "group": "GeH₃", "length_ang": 2.392, "bond_order": 0.96, "charge": 0.18}, {"atoms": "Si2–O4", "group": "OH", "length_ang": 1.673, "bond_order": 0.73, "charge": -0.88, "hydrogen_bonds_accepted": 1}, {"atoms": "Si2–H16", "group": "H", "length_ang": 1.487, "bond_order": 0.91, "charge": -0.17}, {"atoms": "Si2–H17", "group": "H", "length_ang": 1.483, "bond_order": 0.93, "charge": -0.15}], "imaginary_modes_counted_as_real_per_cm": ["4i"]}], "barrier": {"at_25_C_kJ_per_mol": {"ωB97M-V": 136.8, "PBE0-D3(BJ)": 114.3, "r²SCAN-D4": 82.9, "LC-ωPBE-D3(BJ)": 154.2, "ωB97M-V in C-PCM": 149.3}, "range_over_the_methods_kJ_per_mol": 71.3, "that_range_as_percent_of_ωB97M-V's_barrier": 52, "by_ωB97M-V_it_runs": "from the separate reactants to saddle 1", "its_parts_by_ωB97M-V_kJ_per_mol": {"energy_in_a_vacuum": 77.0, "the_continuum": 12.7, "zero_point_energy": -2.6, "thermal_enthalpy": 3.1, "minus_T_times_entropy": 46.6}, "the_same_rise_by_the_structures'_B3LYP-D4_kJ_per_mol": 113.0}, "rates": [{"celsius": 25, "barrier_by_ωB97M-V_kJ_per_mol": 136.8, "log10_of_the_rate_per_second_with_1_mol_per_L_of_etchant_with_its_parts_together": {"ωB97M-V": -11.2, "PBE0-D3(BJ)": -7.2, "r²SCAN-D4": -1.7, "LC-ωPBE-D3(BJ)": -14.2, "ωB97M-V in C-PCM": -13.4}}, {"celsius": 80, "barrier_by_ωB97M-V_kJ_per_mol": 146.2, "log10_of_the_rate_per_second_with_1_mol_per_L_of_etchant_with_its_parts_together": {"ωB97M-V": -8.8, "PBE0-D3(BJ)": -5.4, "r²SCAN-D4": -0.8, "LC-ωPBE-D3(BJ)": -11.3, "ωB97M-V in C-PCM": -10.6}}, {"celsius": 130, "barrier_by_ωB97M-V_kJ_per_mol": 154.7, "log10_of_the_rate_per_second_with_1_mol_per_L_of_etchant_with_its_parts_together": {"ωB97M-V": -7.1, "PBE0-D3(BJ)": -4.2, "r²SCAN-D4": -0.1, "LC-ωPBE-D3(BJ)": -9.4, "ωB97M-V in C-PCM": -8.7}}], "net_reaction": {"about": "That bond's reaction with the neutral reagent, between separate molecules in the continuum with no explicit water, each at 1 mol/L but for water, which is pure. The path's own products may differ from these, as by taking up water. Against eight measured equilibria, ωB97M-V's net reactions are 28 kJ/mol (109%) too favourable for the four in which HF replaces a borate's OH, and 6 (47%) off on average for the rest.", "smiles": "O=S(=O)(O)OO + [GeH3][SiH2][GeH3] >> O=S(=O)(O)O + [GeH3][O][SiH2][GeH3]", "free_energy_at_25_C_kJ_per_mol": {"ωB97M-V": -440.4, "PBE0-D3(BJ)": -418.7, "r²SCAN-D4": -422.1, "LC-ωPBE-D3(BJ)": -437.5, "CCSD(T)": -444.3, "ωB97M-V in C-PCM": -436.6}, "energy_without_thermal_terms_by_ωB97M-V_kJ_per_mol": -443.3}, "other_saddles_or_held_points": {"about": "These are the structures' own B3LYP-D4 energies, with no thermal terms, above the reactants' complex. None is on the paths above.", "list": [{"between": ["the reactants' complex", "the products' complex"], "is_a_saddle": true, "energy_kJ_per_mol": 94.4, "changing_bonds_ang": ["Si–Ge 2.50", "Si–O 1.87", "Ge–O 2.62", "O–O 1.63", "O–H 1.39", "O–H 1.45", "O–H 1.08", "O–H 1.05"]}]}, "starts_in_the_search": 12177, "series": ["Si–GeH₃, with H or GeH₃ on the centre, in which what changes is the number of GeH₃ groups on the centre", "Si(GeH₃)–GeH₃, with H or OH on the centre, in which what changes is the number of OH groups on the centre", "Si(GeH₃)–GeH₃, with H or F on the centre, in which what changes is the number of F groups on the centre", "MH₂ with two M′H₃ groups, one of which leaves, in which what changes is the elements M and M′", "SiH₂(GeH₃)–GeH₃ with each etchant"], "structures_ang": {"the separate cluster": ["Ge -1.961 -0.333 0.190", "Si 0.163 0.576 0.803", "Ge 1.845 -0.081 -0.761", "H -2.370 0.162 -1.212", "H -1.897 -1.874 0.157", "H -3.062 0.081 1.189", "H 0.534 0.108 2.167", "H 0.075 2.062 0.844", "H 1.973 -1.617 -0.805", "H 3.225 0.506 -0.394", "H 1.476 0.410 -2.177"], "the reactants' complex": ["Ge -1.651 2.152 2.698", "Si -0.805 3.001 0.630", "Ge 1.516 2.484 0.378", "O -1.779 -0.272 -0.530", "O -1.576 -1.696 -0.591", "S -0.970 -2.267 0.849", "O 0.244 -1.488 1.099", "O -1.993 -2.076 1.847", "O -0.725 -3.641 0.441", "O 1.239 -3.720 -1.704", "O 1.817 -1.336 -1.013", "O 0.253 0.289 -2.293", "H -3.192 2.223 2.749", "H -1.225 0.688 2.908", "H -1.096 2.984 3.874", "H -0.982 4.479 0.596", "H -1.575 2.436 -0.509", "H 2.374 3.445 1.227", "H 1.817 1.045 0.833", "H 1.958 2.623 -1.096", "H -1.061 0.041 -1.141", "H 1.338 -1.333 -0.128", "H 0.579 -3.927 -1.009", "H 1.953 -4.366 -1.585", "H 1.282 -0.697 -1.596", "H 1.674 -2.297 -1.374", "H 0.584 1.200 -2.366", "H 0.002 0.025 -3.194"], "saddle 1": ["Ge -2.224 1.020 -3.205", "Si -0.933 1.210 -1.134", "Ge -1.421 -1.149 -0.507", "O -0.003 0.811 0.673", "O 1.020 1.813 1.559", "S 2.411 1.051 1.715", "O 2.920 0.806 0.355", "O 3.194 2.028 2.449", "O 2.159 -0.192 2.438", "O 1.739 -2.591 1.143", "O 2.428 -1.383 -0.909", "O -1.667 0.686 2.657", "H -1.870 -0.237 -4.038", "H -1.966 2.249 -4.117", "H -3.749 0.965 -2.944", "H -1.619 2.361 -0.499", "H 0.420 1.521 -1.650", "H -2.907 -1.310 -0.894", "H -0.537 -1.928 -1.502", "H -1.212 -1.704 0.911", "H -0.691 0.742 1.430", "H 2.612 -0.475 -0.476", "H 0.794 -2.819 1.145", "H 1.820 -1.807 1.738", "H 2.088 -1.996 -0.100", "H 1.688 -1.269 -1.534", "H -2.106 1.539 2.807", "H -2.390 0.058 2.492"], "the products' complex": ["Ge -1.933 0.628 -2.194", "Si -2.496 -1.254 -0.830", "Ge 2.926 0.117 -2.731", "O -1.431 -1.462 0.443", "O 1.100 1.125 -0.172", "S 1.907 -0.059 0.135", "O 2.529 -0.008 1.457", "O 1.163 -1.307 -0.088", "O 3.106 -0.065 -0.869", "O -1.334 -0.043 2.615", "O 0.938 -0.642 3.623", "O -0.810 2.176 1.480", "H -1.919 1.933 -1.373", "H -2.992 0.777 -3.309", "H -0.557 0.453 -2.863", "H -2.528 -2.488 -1.659", "H -3.824 -1.070 -0.196", "H 2.475 1.562 -2.948", "H 4.360 -0.180 -3.162", "H 1.896 -0.935 -3.142", "H 1.031 -1.586 3.829", "H -1.544 2.452 0.908", "H -0.109 1.861 0.859", "H -1.172 0.894 2.207", "H 1.567 -0.470 2.883", "H -0.457 -1.441 0.231", "H -1.451 -0.648 1.809", "H -0.442 -0.320 3.057"]}, "run_times": ["search by a learned potential (OrbMol-v2) plus a model of solvation, 3 runs (28 atoms): 381 to 922 s each on 32 vCPUs (AMD EPYC, Intel Xeon).", "convergence of saddles, with the descents to their ends, by B3LYP-D4 in C-PCM water, in PySCF, 2 runs (28 atoms): 1,406 to 1,597 s each on 16 vCPUs (AMD EPYC).", "relaxation of the lowest candidates by B3LYP-D4 in C-PCM water, in PySCF, 2 runs (28 atoms): 619 to 734 s each on 16 vCPUs (AMD EPYC, Intel Xeon).", "vibrations by B3LYP-D4 in C-PCM water, in PySCF, 4 runs (28 atoms): 812 to 944 s each on 32 vCPUs (AMD EPYC, Intel Xeon).", "def2-TZVPD single points in PySCF, in four functionals in SMD water, and in ωB97M-V also in C-PCM and a vacuum, 4 runs (28 atoms): 615 to 957 s each on 8 vCPUs (AMD EPYC).", "search by a learned potential (OrbMol-v2) plus a model of solvation, 5 runs (11 to 17 atoms): 15 to 750 s each on 16 vCPUs (AMD EPYC, Intel Xeon).", "relaxation of the lowest candidates by B3LYP-D4 in C-PCM water, in PySCF, 4 runs (7 to 12 atoms): 30 to 137 s each on 4 vCPUs (AMD EPYC).", "vibrations by B3LYP-D4 in C-PCM water, in PySCF, 4 runs (7 to 12 atoms): 86 to 320 s each on 4 vCPUs (AMD EPYC).", "relaxation of the lowest candidates by B3LYP-D4 in C-PCM water, in PySCF, 2 runs (17 atoms): 199 to 1,300 s each on 8 vCPUs (AMD EPYC).", "vibrations by B3LYP-D4 in C-PCM water, in PySCF, 2 runs (17 atoms): 233 to 281 s each on 16 vCPUs (AMD EPYC).", "def2-TZVPD single points in PySCF, in four functionals in SMD water, and in ωB97M-V also in C-PCM and a vacuum, 6 runs (7 to 17 atoms): 83 to 347 s each on 4 vCPUs (AMD EPYC, Intel Xeon).", "search by a learned potential (OrbMol-v2) plus a model of solvation, 2 runs (7 to 8 atoms): 141 to 193 s each on 4 vCPUs (AMD EPYC)."]}